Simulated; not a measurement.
{"formula": "HfV2", "space_group": "I4_1/amd", "property": "relaxed structure and ground state", "method": {"name": "r²SCAN0", "program": "dft", "in_general": "The crystal is relaxed with density functional theory in a plane-wave PAW code, using r²SCAN0, a hybrid of r²SCAN with a quarter of exact exchange, with spin. DFT starts from a learned potential's guess (PET-MAD or PET-OMat) where that lies near the starting structure, and from the starting structure too where the guess goes far. A few collinear magnetic orders are tried wherever a moment survives, and the relaxation keeps the starting symmetry unless such an order lowers it. All this is at 0 K, for perfectly ordered crystals, without zero-point energy, spin–orbit coupling, a Hubbard U or long-range dispersion forces. Here r²SCAN relaxes each crystal first and searches its magnetic orders. r²SCAN0 then relaxes it again on a coarser k-mesh, and its energy is corrected to the usual mesh by the change that r²SCAN shows between the two. In HSE06, where we tested it, that leaves an error of about 2 meV per atom in an insulator, and up to 20 in a metal. Where both functionals give a crystal no moments and a gap of over 0.15 eV, and r²SCAN shows that the coarser mesh displaces its structure, that is corrected in the same way.", "caveats": ["In a magnetic alloy or element, r²SCAN0 has several states of the d orbitals, and one of lower symmetry may lie below this one. In our tests in HSE06 one did in four of eight such metals, by 0.04 to 0.21 eV per atom."]}, "notes": ["r²SCAN0 began from r²SCAN's result, and ran on a coarser k-mesh. Its energy is corrected to the usual mesh by the change that r²SCAN shows between the two, which in a metal leaves it uncertain by 5 to 20 meV per atom."], "caution": "Some of these results are doubtful; see the notes after them.", "values": {"volume_Å3_per_atom": 17.73, "density_g_per_cm3": 8.75, "formation_energy_eV_per_atom": -0.27, "band_gap_eV": 0.0, "magnetic_order": "antiferromagnetic", "net_spin_moment_μB_per_formula_unit": 0.0, "largest_atomic_spin_moment_μB": 1.96}, "structure": {"origin_choice": 2, "cell": {"a": 5.692, "c": 6.569}, "sites": [["Hf", "4a", 0, 0.75, 0.125], ["V", "8d", 0, 0, 0.5]], "relaxed_in": "r²SCAN0", "starting_structure": "a measured one from the Crystallography Open Database", "before_relaxation": {"space_group": "Fd-3m", "origin_choice": 2, "cell": {"a": 7.387}, "sites": [["Hf", "8a", 0.125, 0.125, 0.125], ["V", "16d", 0.5, 0.5, 0.5]]}}, "measured": ["The calculation began from the structure of COD 1538991 (Rapp and Benediktsson, Physics Letters A 74, 449, 1979)."], "notes_on_the_results": {"notes": ["Relaxed HfV₂: space group I4_1/amd, 6 atoms in the primitive cell, 17.73 Å³ per atom, 8.75 g/cm³", "The crystal began in space group Fd-3m with 6 atoms in the primitive cell, and lost some of that symmetry.", "Neighbours: Hf has 12 V (4 at 2.84 and 8 at 3.29 Å) and 4 Hf at 3.29 Å. V has 6 V (4 at 2.60 and 2 at 2.85 Å) and 6 Hf (2 at 2.84 and 4 at 3.29 Å) [distorted icosahedron].", "Formation energy: −0.270 eV per atom, from hcp Hf (space group P6_3/mmc) and bcc V (space group Im-3m, ferromagnetic in the lowest state that our search found in r²SCAN0, unlike the real metal).", "Magnetism: antiferromagnetic, with no net moment. Spins are opposed in half of the V–V pairs at 2.60 Å and in all at 2.85 Å. The moments within atomic spheres, whose radii are about 0.4 of each atom's shortest bond and so grow with it, are V ±1.95 μB. This order is the lowest that a search in r²SCAN found from eight collinear starts. In r²SCAN itself, the best order with opposed spins lies 21 meV per V below parallel spins.", "A second start, with a U on the open shells, didn't converge in at least one of the states that were compared. So a lower state may have been missed, which can lie 0.2 eV per atom below this one. In a magnetic alloy or element, r²SCAN0 has several states of the d orbitals, and one of lower symmetry may lie below this one. In our tests in HSE06 one did in four of eight such metals, by 0.04 to 0.21 eV per atom.", "r²SCAN had relaxed the crystal to 16.77 Å³ per atom.", "Band gap (r²SCAN0): none, so it is a metal."]}, "run_times": {"this_calculation": ["r²SCAN single point, 20 runs: from 3 s (6 atoms, 7×7×7 k-mesh, light settings) to 2.8 min (12 atoms, 216 k-points, spin-polarised, light settings) on 4 vCPUs, summing to 20 min.", "r²SCAN single point, 5 runs (12 atoms, spin-polarised): from 32 s (567 k-points) to 87 s (216 k-points, light settings) on 16 vCPUs, summing to 5.0 min.", "r²SCAN relaxation, 2 runs (6 atoms, 7×7×7 k-mesh, spin-polarised): 54 s (5 steps) and 2.3 min (8 steps) on 4 vCPUs (Intel Xeon).", "r²SCAN relaxation (6 atoms, 7×7×7 k-mesh, spin-polarised, 8 steps): 15 s on one H100 GPU.", "r²SCAN relaxation, 3 runs (12 atoms, spin-polarised): from 37 s (192 k-points, 3 steps) to 4.8 min (245 k-points, 9 steps) on 16 vCPUs (Intel Xeon), summing to 6.7 min.", "r²SCAN0 single point, 3 runs (spin-polarised): from 60 s (6 atoms, 128 k-points) to 27 min (12 atoms, 64 k-points) on 16 vCPUs, summing to 46 min.", "r²SCAN0 single point, with its SCF unconverged, 2 runs (6 atoms, 128 k-points, spin-polarised): 30 to 57 s each on 16 vCPUs (Intel Xeon).", "r²SCAN0 relaxation, 2 runs (spin-polarised): 3.2 min (6 atoms, 128 k-points, 4 steps) and 21 min (12 atoms, 64 k-points, 5 steps) on 16 vCPUs.", "Together these used 24 vCPU-hours and 15 s of an H100."]}}